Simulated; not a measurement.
{"formula": "LaYNi2P2", "space_group": "P-3m1", "property": "optical response and colour of a metal", "method": {"name": "r²SCAN", "program": "dft", "known_error": "In our tests on 21 metals, its reflectance near 633 nm missed the measured one by 4 percentage points in the median, but by 19 to 28 in copper, TiN and AuAl₂, and in an earlier test by 38 in VN."}, "notes": ["The spectrum is that of independent particles, without local fields or spin–orbit coupling. The free electrons' damping isn't calculated, but taken as 0.1 eV. The transitions between bands are smeared by 0.1 eV, and their lifetimes, which would smooth peaks and dips, are left out.", "A reflectance is a flat surface's at normal incidence, and the colour is that of its mirror reflection in daylight. They and ε are means over polarisations. The film is free-standing and has that mean ε, and the sunlight is AM1.5G. The sphere is far smaller than the wavelength, and a value for a range is a mean over photon energy. The dip is the lowest clear local minimum from 390 to 750 nm, and its place is only rough.", "r²SCAN misplaces the f levels of La, so the transitions from or to them are unreliable.", "The lowest plasmon is taken as the first energy at which ε₁ rises through zero with an ε₂ under 2, or under 5 if that zero is sharp. The strongest peak of energy loss can lie far higher. Over 8 eV ε₁ often grazes zero, so the plasmon can be many eV wide, and another zero could have counted. Its energy hasn't been tested against measurement."], "structure": {"cell": {"a": 3.933, "c": 8.027}, "sites": [["La", "1a", 0, 0, 0], ["Y", "1b", 0, 0, 0.5], ["Ni", "2d", "1/3", "2/3", 0.2581], ["P", "2d", "1/3", "2/3", 0.7337]], "relaxed_in": "r²SCAN", "starting_structure": "a calculated one from the Alexandria database"}, "values": {"unscreened_plasma_energy_of_free_electrons_eV": 3.32, "least_unscreened_plasma_energy_over_polarisations_eV": 1.88, "polarisation_of_plasmon_and_onset": "across c", "lowest_plasmon_eV": 15.01, "interband_onset_eV": null, "reflectance_percent": {"450 nm": 37, "550 nm": 38, "633 nm": 40, "650 nm": 40}, "permittivity_at_633_nm": {"ε1": 3.5, "ε2": 11}, "dip_in_reflectance": {"wavelength_nm": 570, "reflectance_percent": 36}, "interband_ε2": {"0.5 eV": 19, "0.75 eV": 21, "1 eV": 21, "1.25 eV": 18, "1.5 eV": 18, "2 eV": 11, "3 eV": 9.3, "5 eV": 7.2}, "colour_CIELAB": {"L*": 68, "a*": -2, "b*": 1, "C*": 2}, "sunlight_absorbed_by_an_opaque_piece_percent": 54, "daylight_through_a_10_nm_film_percent": 38, "width_of_hyperbolic_range_eV": 0.23, "absorption_of_a_small_sphere_in_water_um2_per_um3": {"400 to 700 nm": 18, "700 to 1350 nm": 7.6}, "mean_interband_ε2_from_800_to_2500_nm": 19}, "ground_state": {"method": "r²SCAN", "program": "dft", "energy_above_hull_meV_per_atom": 3, "magnetic_order": "none"}, "notes_on_the_results": {"notes": ["The free electrons' plasma energy is 3.32 eV (3.8 across c and 1.9 along c). The plasmon is given for light polarised across c, where the crystal conducts best. That polarisation's ε₁ first rises through zero at 0.88 eV, but with an ε₂ of 20 that is too damped to count as a plasmon. The lowest zero that is sharp, or has little loss, is the plasmon at 15.01 eV.", "Up to 8 eV, the mean ε₂ of the transitions between bands has local peaks of 9.4 at 4.4 eV and 8.5 at 6.7 eV. For light polarised across c, the ε₂ of the transitions between bands is already over 1 at 0.3 eV, the lowest energy that is looked at, so no onset is given. A clear window, in which it stays under 1 just above the plasmon, is looked for only where the plasmon lies under 5 eV.", "At 633 nm, depending on the polarisation, it reflects 38% across c and 44% along c, a contrast of 6 points.", "Between 0.5 and 5 eV, a small sphere of it in water absorbs with its most prominent peak at 3.24 eV, where its cross-section for each volume is 28 μm² per μm³ and ε is 1.0 + 5.5i for the polarisation that absorbs most. By 5 eV that cross-section has risen further, to 48. The sphere's plasmon needs ε₁ near −3.5 and a small ε₂.", "From 0.38 eV to 0.61 eV the crystal is hyperbolic: ε₁ is negative for one polarisation and positive for another, and in both larger in size than ε₂. The loss matters least at 0.44 eV, where ε is −63 + 43i across c and 22 + 11i along c. Its lower end is set by the positive ε₁, and just beyond it ε is 8.7 + 11i along c. Its upper end is set by the positive ε₁, and just beyond it ε is 31 + 33i along c."]}, "run_times": {"this_property": ["r²SCAN single point with independent-particle optics (6 atoms, 576 k-points, 60 empty bands, k·p interpolation between the k-points): 8.3 min on 4 vCPUs (AMD EPYC)."]}}